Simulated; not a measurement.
{"formula": "NiFeIrO6", "space_group": "P-31c", "property": "relaxed structure and formation energy", "method": {"name": "r²SCAN+U (U = 2.4 eV on Ni and 2.5 eV on Fe)", "program": "Our DFT code, and our DFT code for spin–orbit coupling, in r²SCAN's locally collinear form", "known_error": "On oxides and halides with a U in our tests, it missed measured formation enthalpies by 0.03 eV per atom and volumes by 1% on average. Its competing phases and elements may have used any of our builds. Put on one zero, their energies agreed within 0.13 meV per atom in nine of ten, but about one magnetic run in fifty ended in another state."}, "notes": ["A learned potential took the relaxation's first steps, and DFT finished it. No distortion of lower symmetry was looked for, except any that an order of spins or orbitals brings, so the crystal may be unstable against one.", "The values with spin–orbit coupling rest on a further run, with no atom moved and the spins started along c. All the others leave it out. In our tests on six compounds, our DFT code and VASP differed by 0.01 eV per atom on average in the coupling's effect on the formation energy.", "The hull is built from a list of measured and predicted phases of these elements, in the same method. Most of those were relaxed by a learned potential and then loosely by DFT, which in a few left the potential's cell as it was.", "The energies of the metals with a U, and of O₂, F₂ and Cl₂, each have a shift that is fitted to measured formation enthalpies.", "The states at the Fermi level are averaged over about 0.1 eV.", "The formation energy is relative to Ni's fitted energy, Fe's fitted energy, fcc Ir and O₂'s fitted energy.", "Our list of phases has no other structure of this formula, so none was compared.", "The magnetic orders were compared without spin–orbit coupling, which is strong on Ir, and can change which is lowest.", "r²SCAN+U can choose the wrong magnetic order, or give one to a crystal that really has none."], "caution": "Some of these results are doubtful; see the notes after them.", "values": {"formation_energy_eV_per_atom": -1.009, "energy_above_hull_meV_per_atom": 139, "band_gap_eV": 0.0, "states_at_fermi_level_per_eV_per_atom": 0.36, "unenhanced_sommerfeld_coefficient_mJ_per_K2_per_mol_of_atoms": 0.85, "density_g_per_cm3": 7.17, "volume_Å3_per_atom": 10.37, "magnetic_order": "ferrimagnetic", "kind_of_order_is_decided_in_this_method": true, "net_moment_μB_per_formula_unit": 4.93, "formation_energy_with_spin_orbit_eV_per_atom": -1.019, "band_gap_with_spin_orbit_eV": 0.0, "states_at_fermi_level_with_spin_orbit_per_eV_per_atom": 0.4, "dimensions_of_bonding": 3, "is_polar": false, "nearest_neighbours_Å": {"Ir–O": 1.91, "Fe–O": 1.98, "Ni–O": 2.06}, "neighbours": {"Ni": "6 O at 2.06 Å [NiO₆ octahedron, angles 86 to 94°]", "Fe": "6 O at 1.98 Å [FeO₆ octahedron, angles 82 to 94°]", "Ir": "6 O at 1.91 Å [IrO₆ octahedron, angles 86 to 93°]", "O": "1 Ir at 1.91 Å, 1 Fe at 1.98 Å and 1 Ni at 2.06 Å"}, "shortest_distances_of_other_pairs_Å": {"Fe–Ir": 2.89, "Ni–Fe": 3.6, "Ni–Ir": 3.6}, "lowest_mixture_of_other_formulas": [{"formula": "NiIr2O6", "space_group": "P4_2/mnm", "share_of_atoms": 0.5, "formation_energy_eV_per_atom": -1.053, "structure_is_by_analogy": true}, {"formula": "NiFe2O4", "space_group": "Imma", "share_of_atoms": 0.389, "formation_energy_eV_per_atom": -1.598, "structure_is_from": "the Materials Project"}, {"formula": "O2", "share_of_atoms": 0.111}], "energy_above_that_mixture_meV_per_atom": 139}, "structure": {"cell": {"a": 5.008, "c": 8.592}, "sites": [["Ni", "2b", 0, 0, 0], ["Fe", "2c", "1/3", "2/3", 0.25], ["Ir", "2d", "2/3", "1/3", 0.25], ["O", "12i", 0.0115, 0.3529, 0.6275]], "relaxed_in": "r²SCAN+U (U = 2.4 eV on Ni and 2.5 eV on Fe)", "before_relaxation": {"source": "a calculated one from the Alexandria database", "space_group": "P-31c", "cell": {"a": 5.086, "c": 8.692}, "sites": [["Ni", "2b", 0, 0, 0], ["Fe", "2c", "1/3", "2/3", 0.25], ["Ir", "2d", "2/3", "1/3", 0.25], ["O", "12i", 0.0107, 0.3538, 0.6286]]}}, "notes_on_the_results": {"notes": ["Through its 6 O, Ni shares corners with 6 Fe and 6 Ir. Through its 6 O, Fe shares edges with 3 Ir, and corners with 6 Ni. Through its 6 O, Ir shares edges with 3 Fe, and corners with 6 Ni.", "Occupations of the d shells' natural orbitals, out of 1 for each spin, with U = 2.5 eV on Fe and 2.4 eV on Ni: Ni, majority 0.99 × 3, 0.97 × 2 and minority 0.99 × 3, 0.16 × 2; Fe, majority 1.00 × 3, 0.97 × 2 and minority 0.28 × 2, 0.11 × 2, 0.10.", "The electrons with a U may settle in several states, and this is the lowest that a search found in this cell.", "The crystal comes out as a metal with its U, which suits insulators: a U favours moments, and an order of charges or orbitals that would open a gap can be missed.", "That build's U acts on slightly different orbitals, and its runs started from the ground state's moments, but not from its filling of the orbitals. Of the runs with and without the coupling, our DFT code warned, as it usually does for a metal with a U, that a state with another order of spins, orbitals or charges may be lower and have a gap.", "With spin–orbit coupling, Ir's spin density can point many ways within each atom, and r²SCAN has no unique form for that. The run with it takes the locally collinear form, which follows the spin's direction at each point. The gap and Ir's spin can depend strongly on that choice, and on the code. The projected form, which is our DFT code's default and takes only the spin along one axis, tends to give narrower gaps, and the multicollinear form wider ones. None is known to be the most accurate. We haven't tested this form's energies or densities of states against another code."]}, "run_times": {"relaxation_and_ground_state": ["The learned potential PET-OMat, first guess at the structure, which DFT may not use (18 atoms): 11 s on 4 vCPUs (AMD EPYC).", "Our DFT code, r²SCAN+U single point, 5 runs (18 atoms, spin-polarised): from 44 s (75 k-points) to 5.9 min (144 k-points, light settings) on 4 vCPUs (Intel Xeon), summing to 18 min.", "Our DFT code, r²SCAN+U single point (18 atoms, 144 k-points, spin-polarised, light settings): 94 s on 16 vCPUs (AMD EPYC).", "Our DFT code, r²SCAN+U search for the lowest filling of the orbitals, 2 runs (18 atoms, 18 k-points, spin-polarised, light settings): 21 to 32 s each on 4 vCPUs (Intel Xeon).", "Our DFT code, r²SCAN+U single point, 12 runs (18 atoms): from 11 s (75 k-points, spin-polarised) to 42 s (144 k-points, spin-polarised, light settings) on 4 vCPUs (Intel Xeon), summing to 4.6 min.", "Our DFT code, r²SCAN+U single point, 15 runs (spin-polarised): from 8 s (18 atoms, 144 k-points, light settings) to 81 s (72 atoms, 48 k-points, light settings) on 16 vCPUs, summing to 6.8 min.", "Our DFT code, r²SCAN+U relaxation, 3 runs (spin-polarised): from 14 s (18 atoms, 320 k-points, 6 steps) to 1.9 min (36 atoms, 108 k-points, 9 steps) on 16 vCPUs, summing to 2.7 min.", "Our DFT code, r²SCAN+U single point with band energies, 2 runs (18 atoms, 600 k-points, spin-polarised): 17 s (bands at 6 k-points) and 51 s (bands at 151 k-points) on 16 vCPUs.", "Our DFT code, r²SCAN+U single point (18 atoms, 144 k-points, with the density of states on a finer mesh, spin-polarised): 3.4 min on 4 vCPUs (Intel Xeon).", "Our DFT code, r²SCAN+U+SOC single point (18 atoms, 144 k-points, with the density of states on a finer mesh): 20 min on 4 vCPUs (Intel Xeon).", "Together these used 6.4 vCPU-hours."]}}